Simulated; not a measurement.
{"formula": "NaLiTlF5", "space_group": "C2/c", "property": "Bader charges", "method": {"name": "r²SCAN, with Bader's analysis of the density", "program": "our DFT code", "known_error": "In our tests on over 100 crystals, our DFT code's and VASP's mean charges of an element differed by 0.01 e in the median, and by about 0.3 e at most, in perchlorates, where our DFT code's match a calculation with all the electrons."}, "notes": ["A Bader charge is not an oxidation state: in a salt it's usually smaller, and in an alloy it also counts how the atoms share the space.", "Our own script averages the atoms' charges, and gives any maximum of the density on a bond between two like atoms of a non-metal or metalloid to those atoms.", "The values leave out spin–orbit coupling.", "The remaining notes are on the crystal's structure and ground state.", "The gap of a halide in r²SCAN is typically 25 to 35% too narrow, by our tests."], "structure": {"cell": {"a": 6.752, "b": 9.407, "c": 7.82, "beta": 112.34}, "sites": [["Na", "4e", 0, 0.3573, 0.25], ["Li", "4e", 0, 0.687, 0.25], ["Tl", "4a", 0, 0, 0], ["F", "4e", 0, 0.1119, 0.25], ["F", "8f", 0.1394, 0.1899, 0.6495], ["F", "8f", 0.1709, 0.4401, 0.926]], "relaxed_in": "r²SCAN", "starting_structure": "a calculated one from the Alexandria database"}, "values": {"mean_charges_e": {"Na": 0.92, "Li": 0.91, "Tl": 1.94, "F": -0.75}, "mean_basin_volumes_Å3": {"Na": 9.5, "Li": 3.0, "Tl": 15.1, "F": 17.5}}, "ground_state": {"method": "r²SCAN", "program": "our DFT code", "energy_above_hull_meV_per_atom": 44, "magnetic_order": "none"}, "run_times": {"this_property": ["Our DFT code, r²SCAN single point with Bader charges (16 atoms, 160 k-points): 9 s on 16 vCPUs (Intel Xeon)."]}}